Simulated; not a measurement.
{"formula": "TlAgFe2Br8", "space_group": "C2/m", "property": "effective masses", "method": {"name": "r²SCAN+U+rVV10 without spin–orbit coupling or phonons, as the bare bands' conductivity masses, averaged over each edge's carriers at 300 K", "program": "The DFT code and BoltzTraP2 26.3.1"}, "notes": ["A carrier's mass is the harmonic mean over directions.", "The distance to the next band is the least at one k-point, among the states within 0.1 eV of the edge.", "The masses are averaged over magnetic domains.", "Spin–orbit coupling on its heavy atoms can change the masses markedly.", "The moments are held in their order, which a real crystal may have lost at 300 K. Another order, even of nearly the same energy, can halve or double a heavy mass.", "These masses can depend strongly on the U, and with the same U two codes differed by a quarter in one of our tests. Real carriers in such a crystal may hop as small polarons, which are left out.", "The remaining notes are on the crystal's structure and ground state.", "In our tests on five chlorides and bromides, the gap in r²SCAN with a U was up to 1.5 eV too narrow.", "r²SCAN+U+rVV10 can choose the wrong magnetic order, or give one to a crystal that really has none."], "caution": "Some of these results are doubtful; see the notes after them.", "structure": {"cell": {"a": 10.716, "b": 7.677, "c": 9.462, "beta": 97.61}, "sites": [["Tl", "2a", 0, 0, 0], ["Ag", "2c", 0, 0, 0.5], ["Fe", "4i", 0.3937, 0, 0.7226], ["Br", "4i", 0.2581, 0, 0.5072], ["Br", "4i", 0.3053, 0, 0.9364], ["Br", "8j", 0.0267, 0.2525, 0.7227]], "relaxed_in": "r²SCAN+U+rVV10 (U = 2.5 eV on Fe)", "starting_structure": "a calculated one from the Alexandria database"}, "values": {"electron_mass_mₑ": 20, "electron_masses_by_direction_mₑ": {"along b": 15, "at 15° from [10−1]": 20, "at 22° from [101]": 34}, "electron_density_of_states_mass_mₑ": 13, "effective_density_of_conduction_states_at_300_K_per_cm3": 1.1e+21, "distance_to_the_next_conduction_band_of_its_spin_eV": 0.0, "hole_mass_mₑ": 3.4, "hole_masses_by_direction_mₑ": {"at 15° from [101]": 2.2, "at 22° from [10−1]": 3.4, "along b": 7.1}, "hole_density_of_states_mass_mₑ": 2.5, "effective_density_of_valence_states_at_300_K_per_cm3": 1e+20, "distance_to_the_next_valence_band_of_its_spin_eV": 0.03}, "ground_state": {"method": "r²SCAN+U+rVV10", "program": "dft", "energy_above_hull_meV_per_atom": 40, "magnetic_order": "antiferromagnetic"}, "notes_on_the_results": {"notes": ["The magnetic cell is twice as large as the crystal's primitive cell. That folds the bands, so the next band can be the same one, brought from another wavevector.", "The remaining notes are on the crystal's structure and ground state.", "In its magnetic order, a distortion shifts atoms by up to 0.02 Å, which is averaged out in the structure that is given."], "on_the_method": {"known_error": "We have no test on magnets or on bands as narrow as its electrons' and holes', whose masses depend strongly on the functional and the U, and whose real carriers often hop as small polarons."}}, "run_times": {"this_property": ["r²SCAN+U+rVV10 single point with band energies, 8 runs (24 atoms, 64 k-points, spin-polarised): from 37 s (bands at 1 k-point) to 4.8 min (bands at 282 k-points) on 16 vCPUs, summing to 21 min.", "BoltzTraP2, band interpolation and Boltzmann transport (24 atoms, 28 bands, 347 irreducible k-points): 8 s on 4 vCPUs (Intel Xeon).", "Together these used 5.7 vCPU-hours."]}}